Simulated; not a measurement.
{"formula": "Cu2CdGeTe2Se2", "space_group": "C2", "property": "point defect", "of": {"defect": "F on Se's site"}, "method": {"name": "HSE06 supercell at one k-point, with the atoms held where r²SCAN+rVV10 left them after a search in PBEsol, and corrected for its size", "program": "VASP 6.6.1, with our DFT code for the band gap and the permittivities, and pydefect 0.10.1 for the correction"}, "notes": ["Charges from +1 to −1 were calculated, in a supercell of 48 atoms whose images lie 11.0 Å apart. There, at one mean-value k-point, away from Γ, VASP relaxed eleven defect structures with PBEsol, and then, with r²SCAN+rVV10, the best at each charge that the defect held. A relaxation stops, often at its first step in the second functional, once it is predicted to gain under 4 meV more in the first or 8 meV in the second, and that gain is counted. One that runs out of steps may have up to 50 meV left. The size correction (after Kumagai and Oba) uses a static permittivity of 12.5 to 13.6 by axis, from our DFT code's perturbation theory with r²SCAN. That functional gives this crystal a direct gap of only 0.20 eV, so the permittivity is a rough one, from a coarse k-mesh that avoids the points of high symmetry.", "Only the nearest neighbours are listed, so longer bonds may be left out.", "The remaining notes are on the crystal's structure and ground state.", "The ground state's two gaps alone don't show whether spin–orbit coupling has inverted the bands.", "r²SCAN+rVV10 puts Cu's and Ag's filled d levels too high, so such a compound's gap is typically 0.6 to 1.1 eV too narrow, and can close."], "values": {"host_band_gap_eV": 0.79, "stable_charges": [1, -1], "transition_levels": [{"charges": "+1/-1", "above_valence_band_eV": 0.55, "below_conduction_band_eV": 0.24}]}, "structure": {"cell": {"a": 12.835, "b": 5.953, "c": 5.943, "beta": 116.65}, "sites": [["Cu", "4c", 0.2498, 0, 0.2764], ["Cd", "2a", 0, 0.4912, 0], ["Ge", "2b", 0, 0.0285, 0.5], ["Te", "4c", 0.1401, 0.7749, 0.8708], ["Se", "4c", 0.1336, 0.2421, 0.3976]], "relaxed_in": "r²SCAN+rVV10", "starting_structure": "a calculated one from the Open Quantum Materials Database"}, "ground_state": {"method": "r²SCAN+rVV10", "program": "our DFT code", "energy_above_hull_meV_per_atom": 21, "magnetic_order": "none"}, "notes_on_the_results": {"notes": ["VASP then ran HSE06 on two of the defect's structures and on the perfect cell, with the atoms held. Those are the states that were stable in r²SCAN or might become so, and the hybrid hasn't tested any other charge. The valence-band top is the perfect cell's highest level, moved by r²SCAN's step from its k-point to the true top, and the gap of 0.8 eV is HSE06's by our DFT code. These values leave out spin–orbit coupling, which narrows the ground state's gap by 0.07 eV.", "As the Fermi level rises through the gap, the defect's charge goes from +1 to −1. (+1/−1) lies 0.55 eV above the valence-band top and 0.24 eV below the conduction-band bottom. It takes more than one electron at once (negative U), and there the charge 0 lies 0.23 eV higher by a hydrogen-like estimate.", "Counting from the valence-band top, the study from r²SCAN+rVV10's energies, in the same gap, has (+1/−1) at 0.37 eV.", "At a charge of +1, it has 1 Ge at 1.83 Å and 1 Cd at 2.58 Å, where Se had 2 Cu at 2.40 Å, 1 Ge at 2.42 Å and 1 Cd at 2.66 Å (of which 2 Cu are now 3.54 to 3.61 Å away), and lies 0.9 Å off the site. At a charge of −1, it has 2 Cu at 2.08 to 2.18 Å and 1 Cd at 2.31 Å, where Se had 2 Cu at 2.40 Å, 1 Ge at 2.42 Å and 1 Cd at 2.66 Å (of which 1 Ge is now 2.94 Å away), and lies 0.8 Å off the site."], "on_the_method": {"known_error": "Twenty donors' levels were 0.13 eV from measured ones on average, but the eight deeper than 0.1 eV were 0.3 off and the worst 1.2."}}, "run_times": {"this_property": ["Our DFT code, r²SCAN single point, 2 runs (8 atoms): 12 s (48 k-points) and 20 s (200 k-points) on 4 vCPUs (AMD EPYC).", "Our DFT code, r²SCAN single point with band energies (8 atoms, 135 k-points, bands at 179 k-points): 12 s on 16 vCPUs (Intel Xeon).", "Our DFT code, r²SCAN single point with band energies (8 atoms, 135 k-points, bands at 5 k-points): 14 s on 4 vCPUs (AMD EPYC).", "Our DFT code, HSE06 single point with band energies, 2 runs (8 atoms, 75 k-points): 2.1 min (bands at 1 k-point) and 2.5 min (bands at 5 k-points) on 16 vCPUs (AMD EPYC).", "Our DFT code, HSE06 single point (8 atoms, 75 k-points): 99 s on 16 vCPUs (AMD EPYC).", "Our DFT code, r²SCAN single point with band energies (8 atoms, 5×5×5 k-mesh, bands at 4 k-points): 20 s on 4 vCPUs (AMD EPYC).", "Our DFT code, r²SCAN DFPT permittivity and Born charges with their ground state (8 atoms, 42 k-points): 3.2 min on 16 vCPUs (AMD EPYC).", "Our DFT code, r²SCAN DFPT Γ-point phonons with their ground state (8 atoms, 42 k-points): 15 min on 16 vCPUs (AMD EPYC).", "pydefect, finite-size charge corrections, 12 runs: 2 to 3 s each on 4 vCPUs (AMD EPYC), summing to 26 s.", "Its runs, timed or not, include those on the perfect crystal, and the semilocal search for the defect's structures."]}}